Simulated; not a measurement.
{"formula": "Lu3IrO7", "space_group": "P2_1/m", "property": "effective masses", "method": {"name": "r²SCAN without spin–orbit coupling or phonons, as the bare bands' conductivity masses, averaged over each edge's carriers at 300 K", "program": "The DFT code and BoltzTraP2 26.3.1", "known_error": "We have no test on magnets or on bands as narrow as its electrons' and holes', whose masses depend strongly on the functional, and whose real carriers often hop as small polarons."}, "notes": ["A carrier's mass is the harmonic mean over directions.", "The distance to the next band is the least at one k-point, among the states within 0.1 eV of the edge.", "Spin–orbit coupling on its heavy atoms can change the masses markedly.", "r²SCAN puts lutetium's filled 4f level too high, so it may form the valence top here or mix into it, where a real crystal's doesn't.", "The moments are held in their order, which a real crystal may have lost at 300 K. Another order, even of nearly the same energy, can halve or double a heavy mass.", "The remaining notes are on the crystal's structure and ground state.", "The ground state's band edges weren't searched for again with spin–orbit coupling, so its gap with that may be too wide. The ground state's two gaps alone don't show whether spin–orbit coupling has inverted the bands.", "The magnetic orders were compared without spin–orbit coupling, which is strong on Ir, and can change which is lowest.", "r²SCAN can choose the wrong magnetic order, or give one to a crystal that really has none."], "caution": "Some of these results are doubtful; see the notes after them.", "structure": {"cell": {"a": 6.183, "b": 7.213, "c": 6.373, "beta": 109.15}, "sites": [["Lu", "2a", 0, 0, 0], ["Lu", "2e", 0.0655, 0.25, 0.5127], ["Lu", "2e", 0.5134, 0.25, 0.0568], ["Ir", "2d", 0.5, 0, 0.5], ["O", "2e", 0.146, 0.25, 0.872], ["O", "2e", 0.4047, 0.25, 0.3895], ["O", "2e", 0.8931, 0.25, 0.16], ["O", "4f", 0.1861, 0.539, 0.4603], ["O", "4f", 0.4164, 0.5346, 0.1698]], "relaxed_in": "r²SCAN", "starting_structure": "a guess, made by putting other elements into another crystal's structure, and relaxing or resizing it with learned potentials"}, "values": {"electron_mass_mₑ": 4.0, "electron_masses_by_direction_mₑ": {"along a": 2.7, "along b": 2.8, "normal to the ab plane": 45}, "electron_density_of_states_mass_mₑ": 8.3, "effective_density_of_conduction_states_at_300_K_per_cm3": 6e+20, "distance_to_the_next_conduction_band_of_its_spin_eV": 0.0, "hole_mass_mₑ": 4.4, "hole_masses_by_direction_mₑ": {"at 2° from c": 2.9, "along b": 3.2, "at 2° from the normal to the bc plane": 47}, "hole_density_of_states_mass_mₑ": 7.7, "effective_density_of_valence_states_at_300_K_per_cm3": 5.3e+20, "distance_to_the_next_valence_band_of_its_spin_eV": 0.0}, "ground_state": {"method": "r²SCAN", "program": "dft", "energy_above_hull_meV_per_atom": 33, "magnetic_order": "antiferromagnetic"}, "notes_on_the_results": {"notes": ["The gap of these bands, 0.53 eV, is well under HSE06's, 1.81, but HSE06 can overstate the gaps of such compounds, so either may be the nearer.", "The real crystal may be a metal, without these band edges.", "The magnetic cell is twice as large as the crystal's primitive cell. That folds the bands, so the next band can be the same one, brought from another wavevector.", "A check of the slopes at some points suggests that the interpolation makes the electrons about 7% too light.", "The remaining notes are on the crystal's structure and ground state.", "The crystal's relaxation began in space group Cmcm with 22 atoms in the primitive cell, and didn't keep that symmetry.", "Against the structure on which the magnetic orders were first compared, the lowest one's relaxation strains the crystal by up to 1.9% and shifts atoms by up to 0.16 Å.", "Without a U, the gap in r²SCAN of a compound with moments on an open d shell can be several times too narrow.", "By the formula's charges, its Ir has four 5d electrons, and in an octahedron spin–orbit coupling usually leaves such an ion with no moment (J = 0). So the real crystal may well have no moments on Ir, and no order of them. In our tests K₂OsBr₆ and Ba₂YIrO₆ kept their moments even with the coupling, though both are really non-magnetic (Warzanowski et al., doi:10.1103/PhysRevB.108.125120, 2023; and Hammerath et al., arXiv:1707.06027, 2017)."]}, "run_times": {"this_property": ["r²SCAN single point with band energies, 12 runs (44 atoms, 192 k-points, spin-polarised): from 70 s (bands at 2 k-points) to 3.8 min (bands at 129 k-points) on 16 vCPUs (AMD EPYC), summing to 32 min.", "BoltzTraP2, band interpolation and Boltzmann transport (44 atoms, 20 bands, 518 irreducible k-points): 7 s on 4 vCPUs (AMD EPYC).", "Together these used 8.6 vCPU-hours."]}}